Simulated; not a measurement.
{"formula": "LiNd2IrO6", "space_group": "P2_1/c", "property": "electric field gradients and quadrupole couplings", "method": {"name": "r²SCAN", "program": "our DFT code", "known_error": "These runs use our DFT code's usual PAW data, as the ground state did."}, "notes": ["The gradients are for atoms at rest. Vzz is the tensor's principal value of largest size. A coupling is the size of eQVzz/h, for the isotope's tabulated quadrupole moment Q (Stone, IAEA, INDC(NDS)-0833, 2021). A site's number counts its element's sites in the structure's order.", "Spin–orbit coupling is left out, which can move the gradients at and beside Ir. In our tests it moved some heavy elements' by next to nothing, and Bi's in Bi₂Se₃ by over half.", "The gradients are those of the magnetic state, whose order, uneven filling of the orbitals or slight distortion can give a site a gradient or an asymmetry that the structure's symmetry forbids. Where it makes a site's atoms differ, the largest is given. An NQR line leaves out the hyperfine field of that order, which would split it.", "The gradient at Ir depends on how its open d shell is filled, which spin–orbit coupling, left out here, can change. In our tests on four salts of Fe with nearly degenerate d orbitals, the splittings were mostly 1.6 to 3 times too large.", "Any hyperfine field from the 4f moments of Nd is left out.", "The remaining notes are on the crystal's structure and ground state.", "Nd is calculated as trivalent, with its 4f electrons held in the core, so their moment and levels are left out. Its PAW file is pslibrary's, regenerated with an added f projector that was set by agreement with VASP.", "The ground state's values with spin–orbit coupling are our DFT code's without it, plus the changes that VASP finds in r²SCAN, since our DFT code can't add it with our PAW files that hold 4f electrons in the core.", "The magnetic orders were compared without spin–orbit coupling, which is strong on Ir, and can change which is lowest.", "r²SCAN can choose the wrong magnetic order, or give one to a crystal that really has none."], "caution": "Some of these results are doubtful; see the notes after them.", "structure": {"cell": {"a": 5.4, "b": 5.726, "c": 9.342, "beta": 123.53}, "sites": [["Li", "2a", 0, 0, 0], ["Nd", "4e", 0.2296, 0.0693, 0.7457], ["Ir", "2d", 0.5, 0, 0.5], ["O", "4e", 0.1523, 0.1906, 0.4515], ["O", "4e", 0.2747, 0.7162, 0.4527], ["O", "4e", 0.3421, 0.0261, 0.2514]], "relaxed_in": "r²SCAN", "starting_structure": "a measured one from the Crystallography Open Database"}, "values": {"sites": {"Li": {"Vzz_1e21_V_per_m2": 0.088, "asymmetry": 0.86, "isotope": "7Li", "quadrupole_coupling_size_MHz": 0.085, "highest_NQR_line_MHz": 0.047}, "Nd": {"Vzz_1e21_V_per_m2": null}, "Ir": {"Vzz_1e21_V_per_m2": 24.3, "asymmetry": 0.2, "Vzz_axis": "at 14° to its shortest bond (to O)", "isotope": "191Ir", "quadrupole_coupling_size_MHz": 480, "highest_NQR_line_MHz": 242}, "O1": {"Vzz_1e21_V_per_m2": 7.98, "asymmetry": 0.29, "isotope": "17O", "quadrupole_coupling_size_MHz": 4.94, "highest_NQR_line_MHz": 1.46}, "O2": {"Vzz_1e21_V_per_m2": 5.96, "asymmetry": 0.41, "isotope": "17O", "quadrupole_coupling_size_MHz": 3.69, "highest_NQR_line_MHz": 1.07}, "O3": {"Vzz_1e21_V_per_m2": 8.02, "asymmetry": 0.3, "isotope": "17O", "quadrupole_coupling_size_MHz": 4.96, "highest_NQR_line_MHz": 1.46}}}, "ground_state": {"method": "r²SCAN", "program": "our DFT code", "energy_above_hull_meV_per_atom": 0, "magnetic_order_without_4f_moments": "antiferromagnetic"}, "notes_on_the_results": {"notes": ["In 10²¹ V/m², Vzz comes out as −10.5 (asymmetry 0.09) at Nd. That isn't given as a value, since the 4f electrons are frozen as a round shell, which leaves out their own gradient.", "By Löwdin's projections in our DFT code, Ir's d orbitals hold 6.79 electrons, and dxy + dx²−y² − (dxz + dyz)/2 − dz² is +0.48, with z along the axis of Vzz. These counts move charge from anions to cations, so they compare only between sites with like neighbours, and to about 0.03 electron. A positive imbalance makes Vzz more positive, but uneven p orbitals, which aren't counted, often outweigh it.", "The gradient at Ir is less sure than the known error says.", "Where the asymmetry is near 1, Vzz's sign and axis say little.", "The remaining notes are on the crystal's structure and ground state.", "The ground state's band edges weren't searched for again with spin–orbit coupling, so its gap with that may be too wide.", "Without a U, the gap in r²SCAN of a compound with moments on an open d shell can be several times too narrow.", "By the formula's charges, its Ir has four 5d electrons, and in an octahedron spin–orbit coupling usually leaves such an ion with no moment (J = 0). So the real crystal may well have no moments on Ir, and no order of them. In our tests K₂OsBr₆ and Ba₂YIrO₆ kept their moments even with the coupling, though both are really non-magnetic (Warzanowski et al., doi:10.1103/PhysRevB.108.125120, 2023; and Hammerath et al., arXiv:1707.06027, 2017)."]}, "run_times": {"this_property": ["Our DFT code, r²SCAN single point with electric field gradients (40 atoms, 96 k-points, spin-polarised): 74 s on 16 vCPUs (Intel Xeon).", "Our DFT code, r²SCAN single point (40 atoms, 96 k-points, spin-polarised): 85 s on 16 vCPUs (AMD EPYC).", "Together these used 42 vCPU-minutes."]}}